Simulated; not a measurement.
{"formula": "K2FeNp3O12", "space_group": "P-1", "property": "Bader charges", "method": {"name": "r²SCAN+U (U = 2.5 eV on Fe and 1 eV on Np), with Bader's analysis of the density", "program": "our DFT code", "known_error": "In our tests on over 100 crystals, our DFT code's and VASP's mean charges of an element differed by 0.01 e in the median, and by about 0.3 e at most, in perchlorates, where our DFT code's match a calculation with all the electrons."}, "notes": ["Sites are numbered by element in the order of the structure's list, and are given only where an element's atoms differ by 0.05 e or more.", "A Bader charge is not an oxidation state: in a salt it's usually smaller, and in an alloy it also counts how the atoms share the space.", "Our own script averages the atoms' charges, and gives any maximum of the density on a bond between two like atoms of a non-metal or metalloid to those atoms.", "The values leave out spin–orbit coupling.", "The remaining notes are on the crystal's structure and ground state.", "The ground state's moments on neptunium are the spins alone, without the orbital moments that spin–orbit coupling brings. The real moments on neptunium, and their order, may be quite different, or they may vanish.", "In our tests on oxides, the gap in r²SCAN with a U missed measured ones by 0.5 eV on average, and was about as often too wide as too narrow.", "With spin–orbit coupling a gap in r²SCAN+U is usually too narrow, so it needn't be nearer the real one than the gap without.", "r²SCAN+U can choose the wrong magnetic order, or give one to a crystal that really has none.", "With a U, an order of the d orbitals can distort a crystal far more than it really does."], "structure": {"cell": {"a": 7.402, "b": 7.444, "c": 7.447, "alpha": 64.08, "beta": 63.79, "gamma": 64.19}, "sites": [["K", "2i", 0.4876, 0.6866, 0.6861], ["Fe", "1a", 0, 0, 0], ["Np", "1b", 0, 0, 0.5], ["Np", "1c", 0, 0.5, 0], ["Np", "1d", 0.5, 0, 0], ["O", "2i", 0.0585, 0.0532, 0.6966], ["O", "2i", 0.0682, 0.6904, 0.0497], ["O", "2i", 0.0753, 0.6548, 0.7038], ["O", "2i", 0.3039, 0.9481, 0.935], ["O", "2i", 0.3099, 0.9363, 0.3397], ["O", "2i", 0.3341, 0.3103, 0.9481]], "relaxed_in": "r²SCAN+U (U = 2.5 eV on Fe and 1 eV on Np)", "starting_structure": "a calculated one from the Alexandria database"}, "values": {"mean_charges_e": {"K": 0.92, "Fe": 2.0, "Np": 2.9, "O": -1.04}, "charges_of_unlike_sites_e": {"Np1": 2.85, "Np2": 2.98, "Np3": 2.87, "O1": -1.04, "O2": -0.98, "O3": -1.0, "O4": -1.06, "O5": -1.09, "O6": -1.08}, "mean_basin_volumes_Å3": {"K": 22.6, "Fe": 7.5, "Np": 14.1, "O": 16.3}}, "ground_state": {"method": "r²SCAN+U", "program": "our DFT code", "energy_above_hull_meV_per_atom": 83, "magnetic_order": "ferromagnetic"}, "notes_on_the_results": {"notes": ["The basins leave out 8% of the cell, where the density is under 0.001 electrons per bohr³.", "The remaining notes are on the crystal's structure and ground state.", "The crystal's relaxation began in space group R-3m with 18 atoms in the primitive cell, and didn't keep that symmetry."]}, "run_times": {"this_property": ["Our DFT code, r²SCAN+U single point with Bader charges (18 atoms, 144 k-points, spin-polarised): 78 s on 16 vCPUs (Intel Xeon)."]}}